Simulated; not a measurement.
{"formula": "BaGaF5", "space_group": "P2_12_12_1", "property": "point defect", "of": {"defect": "interstitial H"}, "method": {"name": "DD-RSH-CAM supercell at one k-point, with the atoms held where r²SCAN left them after a search in PBEsol, and corrected for its size", "program": "VASP 6.6.1, with our DFT code for the band gap and the permittivities, and pydefect 0.10.1 for the correction", "known_error": "Hydrogen's levels were 0.13 eV from measured ones on average in eight semiconductors, though in wide gaps it came out deep where a shallow state is also seen."}, "notes": ["Charges from +1 to −1 were calculated, in a supercell of 112 atoms whose images lie 11.4 Å apart. There, at one mean-value k-point, away from Γ, VASP relaxed eleven defect structures with PBEsol, and then, with r²SCAN, the best at each charge that the defect held. A relaxation stops, often at its first step in the second functional, once it is predicted to gain under 4 meV more in the first or 8 meV in the second, and that gain is counted. One that runs out of steps may have up to 50 meV left. The size correction (after Kumagai and Oba) uses a static permittivity of 8.8 to 9.1 by axis.", "Only its likeliest places were calculated, so a lower one may have been missed. Only the nearest neighbours are listed, so longer bonds may be left out.", "In our tests on seven alkali halides, DD-RSH-CAM's gap was within 0.45 eV of the measured one in five, and 0.8 and 1.3 eV too wide in the two fluorides. So this gap may be too wide, and levels may lie nearer one edge or both than is given.", "The remaining notes are on the crystal's structure and ground state.", "The gap of a halide in r²SCAN is typically 25 to 35% too narrow, by our tests."], "caution": "Some of these results are doubtful; see the notes after them.", "values": {"host_band_gap_eV": 12.45, "stable_charges": [1, -1], "transition_levels": [{"charges": "+1/-1", "above_valence_band_eV": 9.02, "below_conduction_band_eV": 3.43}]}, "structure": {"cell": {"a": 4.93, "b": 5.679, "c": 13.933}, "sites": [["Ba", "4a", 0.2243, 0.1561, 0.1586], ["Ga", "4a", 0.1802, 0.1428, 0.4152], ["F", "4a", 0.0158, 0.8619, 0.002], ["F", "4a", 0.0356, 0.8945, 0.4846], ["F", "4a", 0.1189, 0.648, 0.1701], ["F", "4a", 0.1612, 0.0731, 0.8295], ["F", "4a", 0.1905, 0.6018, 0.8447]], "relaxed_in": "r²SCAN", "starting_structure": "a measured one from the Crystallography Open Database"}, "ground_state": {"method": "r²SCAN", "program": "our DFT code", "energy_above_hull_meV_per_atom": 0, "magnetic_order": "none"}, "notes_on_the_results": {"notes": ["VASP then ran DD-RSH-CAM on three of the defect's structures and on the perfect cell, with the atoms held. Those are the states that were stable in r²SCAN or might become so, and the hybrid hasn't tested any other charge. The valence-band top is the perfect cell's highest level, moved by r²SCAN's step from its k-point to the true top, and the gap of 12.5 eV is DD-RSH-CAM's by our DFT code. DD-RSH-CAM's share of exact exchange falls from 100% at short range to 43% at long range, which is the inverse of the crystal's electronic permittivity, and is half way between at 0.3 Å.", "As the Fermi level rises through the gap, the defect's charge goes from +1 to −1. (+1/−1) lies 9.02 eV above the valence-band top and 3.43 eV below the conduction-band bottom. It takes more than one electron at once (negative U), and there the charge 0 lies 1.82 eV higher.", "Counting from the valence-band top, the study from r²SCAN's energies, in HSE06's gap of 8.5 eV, has (+1/−1) at 6.11 eV. That puts (+1/−1) 2.43 eV below HSE06's conduction-band bottom.", "At a charge of +1, it has 2 F at 1.09 to 1.19 Å. At a charge of −1, it has 1 Ga at 1.51 Å, and one F atom has moved 1.0 Å away from it.", "At a charge of +1, DD-RSH-CAM leaves a force of 1.4 eV/Å, net of any in the perfect cell, on an atom, so that state might gain up to some tenths of an eV by relaxing.", "The remaining notes are on the crystal's structure and ground state.", "Learned potentials relaxed some other structures of this formula and put them higher, and DFT didn't calculate them, so one may still be lower."]}, "run_times": {"this_property": ["Our DFT code, r²SCAN DFPT permittivity and Born charges with their ground state (28 atoms, 24 k-points, further k-points of its own for the field's response): 21 s on 16 vCPUs (AMD EPYC).", "Our DFT code, RPA@r²SCAN dielectric matrix at one q-point with its ground state (28 atoms, 2 k-points, 1,627 empty bands, 150 eV screening cutoff): 2.4 min on 16 vCPUs (Intel Xeon).", "Our DFT code, DD-RSH-CAM single point (28 atoms, 18 k-points): 2.2 min on 16 vCPUs (AMD EPYC).", "Our DFT code, DD-RSH-CAM's screened stand-in single point with band energies (28 atoms, 18 k-points, bands at 1 k-point): 2.1 min on 16 vCPUs (AMD EPYC).", "Our DFT code, r²SCAN single point (28 atoms, 24 k-points): 24 s on 4 vCPUs (AMD EPYC).", "Our DFT code, HSE06 single point with band energies (28 atoms, 18 k-points, bands at 1 k-point): 2.1 min on 16 vCPUs (AMD EPYC).", "Our DFT code, r²SCAN single point with band energies (28 atoms, 64 k-points, bands at 4 k-points): 36 s on 4 vCPUs (AMD EPYC).", "Our DFT code, r²SCAN DFPT Γ-point phonons, permittivity and Born charges with their ground state (28 atoms, 24 k-points, further k-points of its own for the field's response): 1.9 min on 16 vCPUs (AMD EPYC).", "pydefect, finite-size charge corrections, 13 runs: 2 to 3 s each on 4 vCPUs, summing to 31 s.", "Its runs, timed or not, include those on the perfect crystal, and the semilocal search for the defect's structures."]}}